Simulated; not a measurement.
{"formula": "LaInSn2", "space_group": "P4/mmm", "property": "electric field gradients and quadrupole couplings", "method": {"name": "r²SCAN", "program": "dft", "known_error": "In our tests on 74 crystals, 83 quadrupole couplings of various elements lay typically 10% from the measured ones, and within 25% four times in five, though small ones can be far off."}, "notes": ["The gradients are for atoms at rest. Vzz is the tensor's principal value of largest size. A coupling is the size of eQVzz/h, for the isotope's tabulated quadrupole moment Q (Stone, IAEA, INDC(NDS)-0833, 2021).", "Spin–orbit coupling is left out, which can move the gradients at and beside In and Sn. In our tests it moved some heavy elements' by next to nothing, and Bi's in Bi₂Se₃ by over half."], "caution": "Some of these results are doubtful; see the notes after them.", "values": {"sites": {"La": {"Vzz_1e21_V_per_m2": -0.25, "asymmetry": 0.0, "isotope": "139La", "quadrupole_coupling_size_MHz": 1.25, "highest_NQR_line_MHz": 0.267}, "In": {"Vzz_1e21_V_per_m2": 8.83, "asymmetry": 0.0, "Vzz_axis": "along c", "isotope": "115In", "quadrupole_coupling_size_MHz": 165, "highest_NQR_line_MHz": 27.5}, "Sn": {"Vzz_1e21_V_per_m2": 17.7, "asymmetry": 0.46}}}, "structure": {"cell": {"a": 4.807, "c": 4.751}, "sites": [["La", "1a", 0, 0, 0], ["In", "1c", 0.5, 0.5, 0], ["Sn", "2e", 0, 0.5, 0.5]], "relaxed_in": "r²SCAN", "starting_structure": "a calculated one from the Open Quantum Materials Database"}, "ground_state": {"method": "r²SCAN", "program": "dft", "energy_above_hull_meV_per_atom": 0, "magnetic_order": "none"}, "notes_on_the_results": {"notes": ["By Löwdin's projections, In's p orbital along the axis of Vzz holds 0.54 electrons, and the two across it 0.66 each on average. These counts move charge from anions to cations, so they compare only between sites with like neighbours, and to about 0.03 electron. In our tests an imbalance of under 0.2 electron followed the gradient poorly.", "At La and Sn, a coarser mesh of k-points may change the gradient by up to a quarter, or by 0.04 × 10²¹ V/m² where it is small."]}, "run_times": {"this_property": ["r²SCAN single point with electric field gradients (4 atoms, 9,248 k-points): 17 s on 16 vCPUs (AMD EPYC).", "r²SCAN single point with electric field gradients (4 atoms, 3,456 k-points): 28 s on 4 vCPUs (AMD EPYC).", "r²SCAN single point (4 atoms, 1,936 k-points): 25 s on 4 vCPUs (AMD EPYC).", "Together these used 8.1 vCPU-minutes."]}}